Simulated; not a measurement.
{"formula": "Li2PaI6", "space_group": "P-31c", "property": "electric field gradients and quadrupole couplings", "method": {"name": "r²SCAN+rVV10", "program": "dft", "known_error": "In our tests on 74 crystals, none a known magnet or with a U, 83 quadrupole couplings lay typically 10% from the measured ones, but small ones can be far off, and in four salts with nearly degenerate d orbitals Fe's Mössbauer splittings were mostly 1.6 to 3 times too large."}, "notes": ["The gradients are for atoms at rest. Vzz is the tensor's principal value of largest size. A coupling is the size of eQVzz/h, for the isotope's tabulated quadrupole moment Q (Stone, IAEA, INDC(NDS)-0833, 2021). A site's number counts its element's sites in the structure's order.", "Spin–orbit coupling is left out, which can move the gradients at and beside Pa and I. In our tests it moved some heavy elements' by next to nothing, and Bi's in Bi₂Se₃ by over half.", "The gradients are those of the magnetic state, whose order, uneven filling of the orbitals or slight distortion can give a site a gradient or an asymmetry that the structure's symmetry forbids. Where it makes a site's atoms differ, the largest is given. An NQR line leaves out the hyperfine field of that order, which would split it.", "The remaining notes are on the crystal's structure and ground state.", "Few compounds of Pa have been made, so a missing competing phase is likelier than usual.", "A partly filled 5f shell has several states in r²SCAN, and a calculation can end in one that is up to 0.1 eV per atom above the lowest, with another gap and another ranking of the magnetic orders.", "r²SCAN puts the filled 5f levels of protactinium too high and the empty ones too low, so the real gap may be much wider than r²SCAN's, as it was by 1.5 to 2 eV in our tests of three dioxides.", "With spin–orbit coupling a gap in r²SCAN+rVV10 is usually too narrow, so it needn't be nearer the real one than the gap without.", "r²SCAN+rVV10 can choose the wrong magnetic order, or give one to a crystal that really has none."], "caution": "The crystal's structure or ground state is in some doubt; see the notes after the results.", "structure": {"cell": {"a": 7.39, "c": 13.882}, "sites": [["Li", "2a", 0, 0, 0.25], ["Li", "2c", "1/3", "2/3", 0.25], ["Pa", "2d", "2/3", "1/3", 0.25], ["I", "12i", 0.0034, 0.3333, 0.1249]], "relaxed_in": "r²SCAN+rVV10", "starting_structure": "a guess, made by putting other elements into another crystal's structure, and relaxing or resizing it with learned potentials"}, "values": {"sites": {"Li1": {"Vzz_1e21_V_per_m2": 0.0}, "Li2": {"Vzz_1e21_V_per_m2": 0.0}, "Pa": {"Vzz_1e21_V_per_m2": null}, "I": {"Vzz_1e21_V_per_m2": 6.55, "asymmetry": 0.19, "Vzz_axis": "towards a neighbouring Pa", "isotope": "127I", "quadrupole_coupling_size_MHz": 109, "highest_NQR_line_MHz": 32.5}}}, "ground_state": {"method": "r²SCAN+rVV10", "program": "dft", "energy_above_hull_meV_per_atom": 0, "magnetic_order": "antiferromagnetic", "kind_of_order_is_decided_in_this_method": false}, "notes_on_the_results": {"notes": ["In 10²¹ V/m², Vzz comes out as +1.32 (asymmetry 0.00) at Pa. That isn't given as a value, since the f shell may be partly filled, and this calculation can't be relied on for which of its orbitals are filled.", "By Löwdin's projections, I's p orbital along the axis of Vzz holds 1.70 electrons, and the two across it 1.81 each on average. These counts move charge from anions to cations, so they compare only between sites with like neighbours, and to about 0.03 electron. In our tests an imbalance of under 0.2 electron followed the gradient poorly.", "At Li1 and Li2, Vzz is under 0.005 in size, and is counted as zero.", "The remaining notes are on the crystal's structure and ground state.", "The ground state's moments on protactinium are the spins alone, without the orbital moments that spin–orbit coupling brings. The real moments on protactinium, and their order, may be quite different, or they may vanish.", "The magnetic order is undecided, since the lowest states are too close to rank with confidence. The spins lie 7.4 Å or more apart and hardly couple, so they would be paramagnetic at all but the lowest temperatures."]}, "run_times": {"this_property": ["r²SCAN+rVV10 single point with electric field gradients, 2 runs (18 atoms, 75 k-points, spin-polarised): 97 s to 2.7 min each on 16 vCPUs (Intel Xeon).", "r²SCAN+rVV10 single point (18 atoms, 75 k-points, spin-polarised): 63 s on 16 vCPUs (AMD EPYC).", "Together these used 85 vCPU-minutes."]}}